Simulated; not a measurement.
{"material": "amorphous ZrO₂", "defect": "interstitial K", "method": "These results are calculated by density functional theory, in the hybrid HSE06 unless a key names another functional. The film is modelled by 6 periodic cells, with no surface, which were chosen from 12 for a low energy and a wide gap. First the learned potential PET-MAD-S 1.6 quenched them from the melt at about 70 K/ps, with springs to keep hot anions from pairing. r²SCAN then aged each by keeping whichever of over 100 local disturbances lowered it, and r²SCAN+rVV10 relaxed it to zero stress. Plain r²SCAN then relaxed its atoms once more. Each site is a random hollow of a cell. The film only relaxes about the defect, and isn't melted or annealed with it, so an impurity that was there during growth may be bonded otherwise. The search can move the defect by a bond or more, and to another place at each charge. Our plane-wave PAW DFT code relaxed each charge at fixed volume and spin, first in r²SCAN (500 eV) from distorted starts and from the neighbouring charges' structures, and then in HSE06 (450 eV) from the best of those, at Γ. Spin–orbit coupling and zero-point motion are left out. Charged cells have Kumagai and Oba's correction, and vertical levels that of Gake et al., both in our own code, with the film's dielectric constants from perturbation theory in r²SCAN, at Γ in one to three of its cells.", "known_error": "In our tests, mostly on vacancies, H and main-group guests in oxides and nitrides, a site's thermodynamic level in HSE06 moved by 0.05 eV in VASP at the same structures (root mean square), by 0.2 in a cell four times as large, and by 0.2 with 60% more starts, which moved a mean of six sites by 0.1. Most hardly moved, and a few by 1 eV or more. Those starts moved HSE06's vertical levels by 0.4 eV, and formation energies in both HSE06 and r²SCAN by 0.2, apart from two sites in Si₃N₄. Where we compared them, HSE06's gaps of such cells lay from about 1.5 eV under measured ones (SiO₂ and AlN) to about 1 over (Nb₂O₅), so whether a level near an edge is in a real film's gap isn't settled.", "check_against_measurements": "In HSE06, eleven vertical levels in amorphous oxides were 0.9 eV from measured absorption, photoemission and detrapping energies (root mean square), which misses our bar of 0.6, though an absorption also has the attraction that these leave out. The error in a change was 1.2 eV, against 2.1 for predicting none. HSE06's thermodynamic levels in two silicate glasses failed against redox potentials in melts: under 80% of pairs were in order, and changes were worse than predicting none. A melt compensates each charge and these cells don't, and the errors follow the defect's charge, by about 1 eV for each unit.", "definitions": "A level is the Fermi level at which two relaxed charges are equal in energy, whatever barrier lies between them. A vertical level keeps the atoms of its first charge, and has no attraction between electron and hole. Each method's edges are its own highest filled and lowest empty levels of the same cell with nothing added. They can be tail states, and they and the film's own traps can lie on the miscoordinated atoms that a fast quench leaves. U is the level at which a charge gains an electron less that at which it loses one. It is given only at sites where every carrier is on or beside the defect, and the spin on the K changes in both steps with no bond between anions made or broken, so its mean needn't be the difference of the mean levels. A carrier counts as spread if under about half of it lies in a sphere of 15 atoms' volume. So small a cell can't hold a shallow, hydrogen-like state. A state with no unpaired electron is spin-restricted. Each method has its own state of each charge, which is the lowest that it found, except that one with a spread carrier has to be 0.7 eV lower to count, and one with a carrier trapped elsewhere 0.5 eV. Charges that weren't tried can be lower, as the film itself can trap further carriers. A bond is any contact within 0.45 Å of the covalent radii's sum that no third atom bridges at over 80°. Formation energies have the Fermi level at the method's own valence edge, and exchange atoms with bcc K. They leave out what the glass itself gained, where undoing the defect shows a gain. If the K held all the change, its formal valence would be the charge. An atom's spin or share is that in its Voronoi cell.", "charges_tried": ["+1", "0"], "site": "5 of 6", "place_angstrom": [9.38, 6.05, 6.48], "the_host_cells_atoms_by_number_of_bonds_in_r2scan": {"O": {"2": 2, "3": 42, "4": 27, "5": 1}, "Zr": {"5": 1, "6": 13, "7": 16, "8": 6}}, "structure_before_relaxing_made_from_the_r2scan_host": {"lattice_angstrom": [[11.204, 0.225, 0.148], [0.222, 10.818, -0.21], [0.147, -0.21, 11.094]], "positions_angstrom": {"O1": [10.89, 10.2, 6.5], "O2": [0.36, 4.47, 8.98], "O3": [2.7, 1.7, 4.26], "O4": [1.97, 10.28, 7.81], "O5": [10.08, 2.82, 10.54], "O6": [5.48, 2.83, 4.78], "O7": [5.04, 0.45, 3.21], "O8": [6.17, 8.89, 4.09], "O9": [1.92, 9.09, 10.5], "O10": [4.14, 3.15, 9.76], "O11": [0.84, 1.11, 2.37], "O12": [7.77, 1.85, 2.73], "O13": [2.63, 1.55, 0.39], "O14": [1.19, 3.8, 0.32], "O15": [4.67, 7.08, 9.78], "O16": [3.24, 2.9, 6.46], "O17": [1.28, 7.68, 4.29], "O18": [2.52, 5.21, 7.84], "O19": [7.47, 0.06, 6.06], "O20": [2.7, 5.44, 1.47], "O21": [10.28, 1.81, 4.56], "O22": [6.87, 7.38, 0.7], "O23": [0.3, 4.13, 6.04], "O24": [10.19, 2.56, 7.76], "O25": [10.8, 9.93, 1.43], "O26": [4.38, 7.54, 1.71], "O27": [7.12, 6.85, 3.22], "O28": [11.03, 7.25, 10.78], "O29": [4.79, 0.23, 5.97], "O30": [9.69, 4.94, 4.52], "O31": [9.7, 10.87, 9.05], "O32": [9.7, 5.46, 0.85], "O33": [10.07, 2.91, 2.05], "O34": [9.14, 7.84, 1.9], "O35": [2.51, 10.11, 5.38], "O36": [2.15, 5.13, 4.26], "O37": [9.0, 8.88, 10.55], "O38": [9.23, 0.97, 0.76], "O39": [6.36, 2.26, 7.9], "O40": [8.51, 8.19, 6.68], "O41": [6.8, 10.05, 9.03], "O42": [8.43, 10.26, 3.4], "O43": [9.81, 7.74, 4.38], "O44": [4.18, 0.34, 8.48], "O45": [7.2, 5.64, 5.64], "O46": [0.42, 6.78, 6.59], "O47": [3.89, 7.79, 4.62], "O48": [4.35, 9.53, 10.66], "O49": [1.83, 1.82, 8.64], "O50": [10.95, 10.18, 3.94], "O51": [1.6, 7.66, 1.62], "O52": [2.91, 10.03, 2.82], "O53": [8.48, 4.42, 7.31], "O54": [7.82, 2.66, 5.45], "O55": [4.72, 5.53, 3.45], "O56": [4.66, 5.13, 5.95], "O57": [5.74, 7.42, 6.9], "O58": [7.32, 7.23, 9.29], "O59": [0.99, 1.46, 6.32], "O60": [2.79, 7.69, 7.61], "O61": [0.53, 0.34, 10.2], "O62": [7.14, 1.96, 10.75], "O63": [0.31, 8.46, 8.47], "O64": [6.81, 9.99, 0.74], "O65": [9.6, 6.25, 8.82], "O66": [7.54, 4.67, 2.09], "O67": [2.15, 6.25, 10.26], "O68": [5.98, 4.94, 8.21], "O69": [3.77, 3.03, 2.38], "O70": [11.19, 6.23, 2.79], "O71": [7.97, 4.44, 10.28], "O72": [5.27, 4.54, 0.44], "Zr73": [6.42, 3.89, 6.37], "Zr74": [3.07, 7.94, 0.08], "Zr75": [6.74, 1.24, 4.27], "Zr76": [5.82, 5.89, 1.76], "Zr77": [6.13, 8.51, 10.31], "Zr78": [9.62, 4.12, 9.04], "Zr79": [8.42, 3.24, 0.89], "Zr80": [3.2, 1.03, 2.34], "Zr81": [0.26, 2.06, 0.53], "Zr82": [7.96, 0.06, 10.62], "Zr83": [11.11, 0.8, 8.26], "Zr84": [11.08, 8.49, 2.81], "Zr85": [0.84, 6.49, 8.65], "Zr86": [8.92, 6.85, 10.73], "Zr87": [10.99, 9.47, 10.43], "Zr88": [6.07, 3.49, 9.68], "Zr89": [9.68, 0.8, 2.75], "Zr90": [4.27, 6.28, 7.85], "Zr91": [3.67, 3.69, 4.51], "Zr92": [6.09, 0.3, 7.6], "Zr93": [0.67, 5.75, 0.69], "Zr94": [7.34, 8.83, 2.36], "Zr95": [0.93, 0.61, 4.47], "Zr96": [1.55, 3.49, 7.53], "Zr97": [9.26, 9.5, 5.44], "Zr98": [7.84, 6.55, 7.5], "Zr99": [3.29, 3.73, 0.51], "Zr100": [2.96, 0.88, 6.88], "Zr101": [2.69, -0.08, 9.9], "Zr102": [9.7, 3.31, 5.79], "Zr103": [1.42, 8.63, 6.53], "Zr104": [9.01, 5.92, 2.86], "Zr105": [5.75, 6.85, 4.9], "Zr106": [2.85, 6.77, 3.14], "Zr107": [4.32, 9.78, 4.24], "Zr108": [0.25, 5.83, 4.84], "K109": [9.38, 6.05, 6.48]}}, "gap_in_hse06_ev": 5.26, "gap_in_r2scan_ev": 4.09, "levels": [{"charges": "+1/0", "above_valence_edge_in_hse06_ev": 4.29, "below_conduction_edge_in_hse06_ev": 0.97, "above_valence_edge_in_r2scan_ev": 3.39, "notes_on_hse06": ["Here a carrier lies mainly on the film's atoms beyond the defect's first neighbours at charge 0, in a trap that the film has anyway or that the defect made."]}], "states_in_hse06": [{"charge": "+1", "unpaired_electrons": 0, "lowest_of_the_charges_tried_at_fermi_levels": "below 4.29 eV", "formation_energy_in_r2scan_ev": -0.44, "correction_included_in_hse06_ev": 0.29, "bonds_of_the_added_K": "O at 2.36, O at 2.43, O at 2.50, O at 2.51, O at 2.52, O at 2.55, O at 2.69, O at 2.98 Å", "other_minima": [{"uncorrected_energy_over_this_in_hse06_ev": 0.06, "unpaired_electrons": 0}], "unpaired_electrons_tried_in_either_method": [0], "starts": {"HSE06": 2, "r²SCAN": 8}, "largest_force_ev_per_angstrom": 0.043, "relaxed_positions_of_atoms_that_moved_over_0.15_angstrom": {"O2": [0.21, 4.64, 8.76], "O9": [1.92, 9.02, 10.31], "O15": [4.61, 7.23, 9.78], "O19": [7.44, 0.25, 6.07], "O23": [0.39, 4.04, 5.88], "O24": [10.4, 2.64, 7.77], "O36": [2.31, 5.1, 4.16], "O40": [8.21, 8.49, 6.78], "O41": [6.71, 10.12, 9.16], "O43": [9.77, 7.94, 4.49], "O45": [7.2, 5.8, 5.88], "O46": [0.69, 6.68, 6.48], "O48": [4.25, 9.68, 10.9], "O53": [8.47, 4.12, 7.3], "O54": [7.84, 2.82, 5.25], "O57": [5.51, 7.51, 6.93], "O58": [7.19, 7.48, 9.53], "O63": [0.23, 8.38, 8.34], "O64": [6.9, 10.02, 0.87], "O65": [9.17, 6.21, 8.88], "Zr77": [6.01, 8.68, 10.58], "Zr85": [1.02, 6.53, 8.64], "Zr97": [9.21, 9.65, 5.46], "Zr98": [7.31, 6.98, 7.69], "Zr108": [0.51, 5.7, 4.69], "K109": [9.59, 6.42, 6.5]}}, {"charge": "0", "unpaired_electrons": 1, "carriers": "some trapped elsewhere in the film", "lowest_of_the_charges_tried_at_fermi_levels": "above 4.29 eV", "formation_energy_in_r2scan_ev": 2.95, "bonds_of_the_added_K": "O at 2.41, O at 2.42, O at 2.46, O at 2.58, O at 2.77, O at 2.80, O at 2.82 Å", "atoms_with_most_spin": [{"atom": "Zr98", "spin": 0.31, "from_the_added_atom_angstrom": 2.9, "bonds": "O at 1.96, O at 1.96, O at 2.00, O at 2.25, O at 2.34 Å"}, {"atom": "Zr77", "spin": 0.28, "from_the_added_atom_angstrom": 5.2, "bonds": "O at 2.06, O at 2.14, O at 2.15, O at 2.15, O at 2.17, O at 2.22, O at 2.82 Å"}], "other_minima": [{"uncorrected_energy_over_this_in_hse06_ev": 0.24, "unpaired_electrons": 1}], "unpaired_electrons_tried_in_either_method": [1], "starts": {"HSE06": 3, "r²SCAN": 13}, "largest_force_ev_per_angstrom": 0.035, "relaxed_positions_of_atoms_that_moved_over_0.15_angstrom": {"O6": [5.44, 2.94, 4.95], "O10": [4.16, 2.88, 9.93], "O12": [7.79, 1.95, 2.56], "O18": [2.42, 5.1, 7.75], "O19": [7.52, 0.72, 5.82], "O21": [10.13, 1.71, 4.69], "O23": [0.36, 3.97, 5.82], "O26": [4.41, 7.51, 1.53], "O30": [9.68, 5.15, 4.62], "O40": [7.87, 9.31, 6.68], "O41": [6.76, 9.86, 8.97], "O42": [8.44, 10.41, 3.33], "O43": [9.66, 8.2, 4.56], "O45": [6.99, 6.21, 6.22], "O47": [3.9, 7.85, 4.46], "O53": [8.47, 4.24, 7.3], "O54": [7.77, 3.28, 5.04], "O57": [5.06, 7.77, 6.82], "O60": [2.54, 7.58, 7.77], "O63": [0.15, 8.39, 8.41], "O65": [9.78, 6.16, 9.04], "O68": [5.66, 4.83, 8.31], "O71": [7.93, 4.27, 10.27], "Zr73": [6.48, 4.14, 6.5], "Zr75": [6.74, 1.59, 4.14], "Zr77": [6.06, 8.44, 10.53], "Zr90": [4.06, 6.18, 7.84], "Zr92": [6.24, 0.34, 7.46], "Zr96": [1.43, 3.36, 7.49], "Zr97": [9.25, 10.0, 5.3], "Zr98": [6.78, 8.0, 7.72], "Zr108": [0.43, 5.73, 4.78], "K109": [9.23, 6.9, 6.76]}}]}